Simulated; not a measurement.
{"formula": "YMg3Ru", "space_group": "P2_1/m", "property": "Mössbauer parameters", "of": {"nucleus": "99Ru"}, "method": {"name": "r²SCAN", "program": "dft", "known_error": "In our tests its isomer shifts missed 11 measured ones by 0.06 mm/s on average, of a range of 1.9."}, "notes": ["The parameters are for atoms at rest. Velocities are for the γ ray of 89.4 keV. The coupling is eQVzz, for the excited level's tabulated quadrupole moment Q of +231 mb (Stone, IAEA, INDC(NDS)-0833, 2021).", "The isomer shift is against Ru metal, from the density at the nucleus by a straight line that is fitted to the measured shifts of 11 sites. Four of those are complex ions, which we calculated in salts of our own choice. We haven't compared this nucleus's calculated couplings with measured ones."], "structure": {"cell": {"a": 5.265, "b": 5.914, "c": 7.302, "beta": 105.08}, "sites": [["Y", "2e", 0.1057, 0.25, 0.4143], ["Mg", "2e", 0.0047, 0.25, 0.8843], ["Mg", "4f", 0.4877, 0.5032, 0.7904], ["Ru", "2e", 0.6563, 0.25, 0.5328]], "relaxed_in": "r²SCAN", "starting_structure": "a calculated one from the Alexandria database"}, "values": {"sites": {"Ru": {"isomer_shift_mm_per_s": -0.2, "quadrupole_coupling_mm_per_s": 0.89, "Vzz_1e21_V_per_m2": 11.5, "asymmetry": 0.3, "Vzz_axis": "along a"}}}, "ground_state": {"method": "r²SCAN", "program": "dft", "energy_above_hull_meV_per_atom": 39, "magnetic_order": "none"}, "notes_on_the_results": {"notes": ["By Löwdin's projections, Ru's d orbitals hold 7.96 electrons, and dxy + dx²−y² − (dxz + dyz)/2 − dz² is +0.02, with z along the axis of Vzz. These counts move charge from anions to cations, so they compare only between sites with like neighbours, and to about 0.03 electron. A positive imbalance makes Vzz more positive, but uneven p orbitals, which aren't counted, often outweigh it."]}, "run_times": {"this_property": ["r²SCAN single point with electric field gradients, 2 runs (10 atoms): 18 s (840 k-points) and 27 s (1,760 k-points) on 16 vCPUs (AMD EPYC).", "r²SCAN single point (10 atoms, 420 k-points): 14 s on 16 vCPUs (AMD EPYC).", "Together these used 16 vCPU-minutes."]}}